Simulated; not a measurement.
{"formula": "OsB2", "space_group": "Pmmn", "property": "relaxed structure and ground state", "method": {"name": "r²SCAN+D3", "program": "dft", "in_general": "The crystal is relaxed with density functional theory in a plane-wave PAW code, using r²SCAN+D3, with spin. That is r²SCAN, a meta-GGA functional, with the D3(BJ) correction for dispersion forces. DFT starts from a learned potential's guess (PET-MAD or PET-OMat) where that lies near the starting structure, and from the starting structure too where the guess goes far. A few collinear magnetic orders are tried wherever a moment survives, and the relaxation keeps the starting symmetry unless such an order lowers it. All this is at 0 K, for perfectly ordered crystals, without zero-point energy, spin–orbit coupling or a Hubbard U. D3 adds an attraction between pairs of atoms, whose strength goes by their elements and their numbers of neighbours. It is used with Becke–Johnson damping and without its three-body term. D4 has one, but its pair terms differ too, since they depend on charges and have other fitted numbers. In the binding between layers, chains or molecules, that difference outweighed the triples in about half of 38 crystals that we compared. For some elements the pairs' strength can change abruptly with the number of neighbours, which put steps of up to 75 meV per atom in the energies of their measured crystals as we scaled the cells. Such steps turned up with Cr, Mn, Fe, Co, Ni, Ge, Mo, Tc, Ru, Pd, In, Sn, W, Re, Tl and Pb, though seldom with some of them."}, "values": {"volume_Å3_per_atom": 9.06, "density_g_per_cm3": 12.94, "formation_energy_eV_per_atom": -0.238, "band_gap_eV": 0.0, "magnetic_order": "none"}, "structure": {"origin_choice": 2, "cell": {"a": 2.865, "b": 4.668, "c": 4.065}, "sites": [["Os", "2a", 0.25, 0.25, 0.1554], ["B", "4e", 0.25, 0.0559, 0.6385]], "relaxed_in": "r²SCAN+D3", "starting_structure": "a measured one from the Crystallography Open Database", "before_relaxation": {"space_group": "Pmmn", "origin_choice": 2, "cell": {"a": 2.872, "b": 4.684, "c": 4.076}, "sites": [["Os", "2a", 0.25, 0.25, 0.1535], ["B", "4e", 0.25, 0.058, 0.632]]}}, "measured": ["Measured at an unlisted temperature: a = 2.872 Å, b = 4.684 Å and c = 4.076 Å (Acta Chemica Scandinavica, 1963; COD 1510804). The relaxed volume is 0.8% smaller. In the measured cell, the relaxed fractional coordinates put every atom within 0.03 Å of its measured place."], "notes_on_the_results": {"notes": ["Relaxed OsB₂: space group Pmmn, 6 atoms in the primitive cell, 9.06 Å³ per atom, 12.94 g/cm³", "Neighbours: Os has 8 B (2 at 2.16, 4 at 2.19 and 2 at 2.29 Å) and 6 Os (2 at 2.87 and 4 at 3.02 Å). B has 3 B (1 at 1.81 and 2 at 1.90 Å) and 4 Os (1 at 2.16, 2 at 2.19 and 1 at 2.29 Å).", "Formation energy: −0.238 eV per atom, from hcp Os (space group P6_3/mmc) and α-rhombohedral B (space group R-3m).", "Magnetism: no moments. No lower state came from starting with parallel spins.", "Band gap (r²SCAN+D3): none, so it is a metal. The density of states at the Fermi level, averaged over about 0.1 eV, is 0.18 per eV per atom."]}, "run_times": {"this_calculation": ["r²SCAN+D3 single point, 5 runs (6 atoms): from 4 s (160 k-points, spin-polarised) to 6 s (1,584 k-points) on 4 vCPUs (AMD EPYC), summing to 24 s.", "r²SCAN+D3 relaxation (6 atoms, 672 k-points, 6 steps): 7 s on 4 vCPUs (AMD EPYC).", "r²SCAN+D3 relaxation (6 atoms, 1,584 k-points, 4 steps): 4 s on 16 vCPUs (AMD EPYC).", "r²SCAN+D3 single point with band energies (6 atoms, 756 k-points, bands at 584 k-points): 8 s on 4 vCPUs (AMD EPYC).", "s-dftd3, D3 dispersion energies at several volumes (6 atoms): 1 s on 4 vCPUs (AMD EPYC).", "Together these used 3.7 vCPU-minutes."]}}